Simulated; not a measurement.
{"formula": "CaTiSe3", "space_group": "P6_3/mmc", "property": "relaxed structure and formation energy", "method": {"name": "r²SCAN+rVV10", "program": "dft"}, "notes": ["The hull is built from a list of measured and predicted phases of these elements, in the same method. Most of those were relaxed by a learned potential and then loosely by DFT, which in a few left the potential's cell as it was.", "In our tests the cohesive energies of 22 transition metals missed by 0.4 eV per atom on average, and a compound carries its elements' errors in proportion.", "The states at the Fermi level are averaged over about 0.1 eV.", "The formation energy is relative to fcc Ca, ω-Ti (lower in r²SCAN+rVV10 than its usual form) and trigonal Se.", "Our list of phases has no other structure of this formula, so none was compared."], "values": {"formation_energy_eV_per_atom": -1.427, "energy_above_hull_meV_per_atom": 290, "cohesive_energy_eV_per_atom": 4.47, "band_gap_eV": 0.0, "states_at_fermi_level_per_eV_per_atom": 0.3, "unenhanced_sommerfeld_coefficient_mJ_per_K2_per_mol_of_atoms": 0.71, "density_g_per_cm3": 4.56, "volume_Å3_per_atom": 23.68, "magnetic_order": "none", "dimensions_of_bonding": 3, "is_polar": false, "nearest_neighbours_Å": {"Ti–Se": 2.53, "Ca–Se": 3.41}, "neighbours": {"Ca": "12 Se (6 at 3.41 and 6 at 3.49 Å) [CaSe₁₂ anticuboctahedron]", "Ti": "6 Se at 2.53 Å and 2 Ti at 2.95 Å [TiSe₆ octahedron]", "Se": "2 Ti at 2.53 Å (71° apart) and 4 Ca (2 at 3.41 and 2 at 3.49 Å)"}, "lowest_mixture_of_other_formulas": [{"formula": "TiSe2", "space_group": "P-3m1", "share_of_atoms": 0.6, "formation_energy_eV_per_atom": -1.304, "structure_is_from": "the Materials Project"}, {"formula": "CaSe", "space_group": "Fm-3m", "share_of_atoms": 0.4, "formation_energy_eV_per_atom": -2.337, "structure_is_from": "the Materials Project"}], "energy_above_that_mixture_meV_per_atom": 290}, "structure": {"cell": {"a": 6.81, "c": 5.896}, "sites": [["Ca", "2c", "1/3", "2/3", 0.25], ["Ti", "2a", 0, 0, 0], ["Se", "6h", 0.8253, 0.6506, 0.25]], "relaxed_in": "r²SCAN+rVV10", "before_relaxation": {"source": "a guess, made by putting other elements into another crystal's structure, and relaxing or resizing it with learned potentials", "space_group": "P6_3/mmc", "cell": {"a": 7.115, "c": 6.122}, "sites": [["Ca", "2c", "1/3", "2/3", 0.25], ["Ti", "2a", 0, 0, 0], ["Se", "6h", 0.8517, 0.7034, 0.25]]}}, "notes_on_the_results": {"notes": ["DFT reaches this structure both by itself and after a learned potential has taken the relaxation's first steps. No distortion of lower symmetry was looked for, except any that an order of spins or orbitals brings, so the crystal may be unstable against one.", "Through its 12 Se, Ca shares faces with 8 Ca and 6 Ti, and corners with 6 Ca and 6 Ti. Through its 6 Se, Ti shares faces with 6 Ca and 2 Ti, and corners with 6 Ca.", "No lower state came from starting with parallel or opposed spins."], "on_the_method": {"known_error": "On compounds with a large volume per atom in our tests, it missed measured formation enthalpies by 0.06 eV per atom and volumes by 1.7% on average. Its competing phases and elements may have used any of our builds. Put on one zero, their energies agreed within 0.13 meV per atom in nine of ten, but about one magnetic run in fifty ended in another state."}}, "run_times": {"relaxation_and_ground_state": ["The learned potential PET-MAD, first guess at the structure, which DFT may not use (10 atoms): 12 s on 4 vCPUs (AMD EPYC).", "r²SCAN+rVV10 single point, 9 runs (10 atoms): from 6 s (150 k-points, light settings) to 32 s (4×4×4 k-mesh, spin-polarised) on 4 vCPUs, summing to 2.1 min.", "r²SCAN+rVV10 single point, 4 runs (20 atoms, spin-polarised, light settings): from 8 s (75 k-points) to 16 s (108 k-points) on 16 vCPUs (AMD EPYC), summing to 53 s.", "r²SCAN+rVV10 relaxation (10 atoms, 252 k-points, 6 steps): 10 s on 16 vCPUs (AMD EPYC).", "r²SCAN+rVV10 relaxation, 2 runs (10 atoms): 7 s (80 k-points, 2 steps) and 11 s (4×4×4 k-mesh, 6 steps) on 4 vCPUs (AMD EPYC).", "r²SCAN+rVV10 single point with band energies (10 atoms, 252 k-points, bands at 102 k-points): 11 s on 16 vCPUs (AMD EPYC).", "Together these used 30 vCPU-minutes."]}}